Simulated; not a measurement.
{"formula": "Sr2SiO4", "space_group": "Pnma", "property": "surface energy and band edges", "of": {"face": "(0 0 1)", "termination": "Sr, with 2 O at 0.41 Å beneath it as cut"}, "method": {"name": "r²SCAN on a slab, with HSE06 for the band edges that are marked so", "program": "dft", "known_error": "In our tests on ten faces, ionisation energies were on average 0.4 eV off in HSE06 and 0.8 in r²SCAN, and up to 1.1 and 1.7 too low (MgO), and seven faces' affinities 0.3 and 0.4 eV off on average, and up to 0.9 and 1.2; the surface energy is untested."}, "notes": ["The cut breaks 25.2 Sr–O (2.51 to 3.15 Å) bonds per nm², for the two new faces together.", "The slab is bare and stoichiometric. A learned potential (PET-OMat) chose its cut and starting positions, from which r²SCAN relaxed it, with its middle held. A reconstruction may have been missed.", "The remaining notes are on the crystal's structure and ground state.", "A real form can lie above another if it is made at high pressure or temperature. DFT can also misrank two forms, as r²SCAN puts rutile above anatase, and hcp Co above bcc.", "The gap in r²SCAN is typically 20 to 30% too narrow, by our tests."], "caution": "Some of these results are doubtful; see the notes after them.", "structure": {"cell": {"a": 7.076, "b": 5.601, "c": 9.82}, "sites": [["Sr", "4c", 0.0038, 0.25, 0.1965], ["Sr", "4c", 0.3449, 0.25, 0.9253], ["Si", "4c", 0.2788, 0.25, 0.5795], ["O", "4c", 0.0072, 0.25, 0.9259], ["O", "4c", 0.1844, 0.25, 0.426], ["O", "8d", 0.1982, 0.012, 0.6549]], "relaxed_in": "r²SCAN", "starting_structure": "a calculated one from the Materials Project", "slab": {"atoms": 84, "thickness_A": 29.5, "surface_cell": {"a": 5.6, "b": 7.08, "gamma": 90.0}}}, "values": {"surface_energy_J_per_m2": 0.83, "ionisation_energy_eV": 4.49, "electron_affinity_eV": -0.84, "ionisation_energy_hse06_eV": 5.24, "electron_affinity_hse06_eV": -1.01, "tensile_surface_stress_averaged_over_directions_N_per_m": 0.6, "outer_atoms_move_out_from_slab_middle_A": {"Sr": -0.18}}, "ground_state": {"method": "r²SCAN", "program": "dft", "energy_above_hull_meV_per_atom": 6, "magnetic_order": "none"}, "notes_on_the_results": {"notes": ["Relaxed in a learned potential, the crystal itself gains a little by distorting, which may have lowered this surface energy by up to 0.06 J/m².", "The slab's lowest empty level lies 1.4 eV below the crystal's conduction band. It isn't counted as a state of the face, since it is bound by under 0.7 eV, if at all, and so probably spreads into the vacuum.", "The remaining notes are on the crystal's structure and ground state.", "The crystal lies 6 meV per atom above another structure of this formula, one from the Materials Project in space group P2_1/c."]}, "run_times": {"this_property": ["The learned potential PET-OMat, first guess at the structure, which DFT may not use (28 atoms): 10 s on 4 vCPUs (Intel Xeon).", "The learned potential PET-OMat, screening and relaxations of candidate slabs, 3 runs (at most 128 atoms): from 4.9 min (1 face) to 20 min (13 faces) on 16 vCPUs (AMD EPYC), summing to 32 min.", "r²SCAN relaxation in a fixed cell, 8 runs (cell with vacuum): from 92 s (56 atoms, 9 k-points, 4 steps) to 6.5 min (84 atoms, 6 k-points, 8 steps) on 16 vCPUs (AMD EPYC), summing to 27 min.", "r²SCAN single point, 10 runs (cell with vacuum): from 17 s (56 atoms, 6 k-points) to 78 s (84 atoms, 12 k-points) on 16 vCPUs (AMD EPYC), summing to 7.0 min.", "r²SCAN single point, 5 runs: from 12 s (28 atoms, 36 k-points) to 84 s (56 atoms, 6 k-points, cell with vacuum) on 4 vCPUs (AMD EPYC), summing to 3.2 min.", "r²SCAN single point with band energies, 4 runs (84 atoms, cell with vacuum): from 1.8 min (9 k-points, bands at 14 k-points) to 4.4 min (12 k-points, bands at 22 k-points) on 16 vCPUs (AMD EPYC), summing to 12 min.", "r²SCAN single point with band energies, 2 runs (28 atoms, bands at 1 k-point): 10 s (18 k-points) and 11 s (24 k-points) on 4 vCPUs (AMD EPYC).", "HSE06 single point with band energies (28 atoms, 18 k-points, bands at 1 k-point): 87 s on 16 vCPUs (AMD EPYC).", "HSE06 single point, 4 runs (56 atoms, cell with vacuum): from 7.3 min (6 k-points) to 12 min (4 k-points) on 16 vCPUs (AMD EPYC), summing to 39 min.", "Together these used 32 vCPU-hours.", "These runs were for 4 cuts of its faces together."]}}